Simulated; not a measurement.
{"formula": "TbTaO4", "space_group": "C2/c", "property": "lattice thermal conductivity", "of": {"temperature_K": 600}, "method": {"name": "the phonons' Boltzmann equation with three-phonon, four-phonon and isotope scattering, and wave-like tunnelling between branches, on forces from r²SCAN", "program": "Our DFT code, phono3py 4.13 and FourPhonon 1.3, with our own scripts for the force constants", "known_error": "In our test of r²SCAN near 300 K on 7 crystals with such strongly damped phonons, it was typically a factor of 1.4 from the measured value, and mostly too low."}, "notes": ["The crystal is taken as perfectly ordered, and any mixing of its elements on one kind of site, as in a solid solution, would usually lower the conductivity, and greatly if their masses differ widely.", "The conductivity is a mean over directions, for the perfect lattice as it is at 0 K, whether or not that survives to this temperature.", "The force constants were fitted to the forces in 118 randomly displaced supercells, with Born charges found by perturbation theory in our DFT code with r²SCAN.", "The strongest bonds set the cubic forces' share, which says little of a loosely held atom.", "The carriers' medians are weighted by the heat that each mode carries, and that of the free path needn't be the product of the other two. These medians follow whichever modes still carry the heat, so more scattering can raise them.", "Branches are counted from the lowest at each wavevector.", "The phonons' mesh has 770 wavevectors, and a listed mode's share of the heat is that of all its equivalent wavevectors together. The modes nearest Γ also stand for the longer waves that the mesh misses, so their shares, and those of the lowest frequencies, depend on the mesh.", "Tunnelling between branches is in the conductivity, and is left out of the shares of the heat and of the medians.", "The 4f levels of Tb, which scatter phonons and hold heat in a real crystal, are left out.", "An element's sites are numbered in the order in which the structure lists them.", "Wavevectors q are in the reciprocal axes of the conventional cell. After ≡ comes the shortest equivalent one.", "Our tests of these vibrations against measurement had no crystal with a partly filled 4f shell in the core.", "The values leave out spin–orbit coupling.", "The remaining notes are on the crystal's structure and ground state.", "Tb is calculated as trivalent, with its 4f electrons held in the core, so their moment and levels are left out. Its PAW file is pslibrary's, regenerated with an added f projector that was set by agreement with VASP.", "Tb's filled 4f level can really lie above the anions' bands, and narrow the gap greatly.", "The gap in r²SCAN is usually too narrow, unless a real 4f level lies inside it.", "The ground state's values with spin–orbit coupling are our DFT code's without it, plus the changes that VASP finds in r²SCAN, since our DFT code can't add it with our PAW files that hold 4f electrons in the core."], "caution": "Some of these results are doubtful; see the notes after them.", "values": {"conductivity_W_per_m_K": 3.0, "conductivity_by_axis_W_per_m_K": {"a": 3.5, "b": 2.5, "c": 3.5}, "principal_conductivities_W_per_m_K": [2.5, 3.1, 3.5], "isotopically_pure_conductivity_W_per_m_K": 3.0, "conductivity_in_100_nm_grains_W_per_m_K": 2.6, "conductivity_by_axis_within_one_100_nm_grain_W_per_m_K": {"a": 3.0, "b": 2.0, "c": 3.0}, "frequency_below_which_heat_is_carried_in_100_nm_grains_cm-1": {"50%": 84, "90%": 412}, "percent_of_heat_by_the_lowest_three_branches_in_100_nm_grains": 58, "lattice_thermal_diffusivity_mm2_per_s": 0.99, "isochoric_heat_capacity_MJ_per_m3_K": 3.09, "heat_carriers": {"median_free_path_nm": 8.5, "median_speed_km_per_s": 2.7, "median_lifetime_ps": 3.0, "percent_of_heat_capacity_that_carries_half_the_heat": 1.2}, "frequency_below_which_heat_is_carried_cm-1": {"50%": 70, "90%": 381}, "percent_of_heat_by_frequency_cm-1": {"0 to 100": 64, "100 to 200": 18, "200 to 300": 4, "300 to 400": 5, "400 to 500": 3, "500 to 600": 2, "over 600": 4}, "percent_of_heat_by_branch": {"1": 17, "2": 26, "3": 23, "4": 2, "5": 3, "6": 3, "7 to 36": 27}, "modes_that_carry_the_most_heat": [{"branch": 3, "at": "q = (0, 0, 1/11)", "equivalent_wavevectors": 2, "frequency_cm-1": 45, "speed_km_per_s": 5.5, "lifetime_ps": 16, "percent_of_heat": 3.0}, {"branch": 3, "at": "q = (0, 1/5, 0)", "equivalent_wavevectors": 2, "frequency_cm-1": 32, "speed_km_per_s": 5.1, "lifetime_ps": 24, "percent_of_heat": 2.9}, {"branch": 3, "at": "q = (1/7, 0, 0)", "equivalent_wavevectors": 2, "frequency_cm-1": 51, "speed_km_per_s": 5.6, "lifetime_ps": 14, "percent_of_heat": 2.6}, {"branch": 2, "at": "q = (1/7, 0, −1/11)", "equivalent_wavevectors": 2, "frequency_cm-1": 25, "speed_km_per_s": 3.4, "lifetime_ps": 40, "percent_of_heat": 2.5}, {"branch": 2, "at": "q = (0, 0, 1/11)", "equivalent_wavevectors": 2, "frequency_cm-1": 24, "speed_km_per_s": 3.1, "lifetime_ps": 31, "percent_of_heat": 1.8}, {"branch": 1, "at": "q = (1/7, 1/5, −1/11)", "equivalent_wavevectors": 4, "frequency_cm-1": 28, "speed_km_per_s": 3.0, "lifetime_ps": 23, "percent_of_heat": 1.8}, {"branch": 3, "at": "q = (1/7, 1/5, 0)", "equivalent_wavevectors": 4, "frequency_cm-1": 57, "speed_km_per_s": 5.1, "lifetime_ps": 7.0, "percent_of_heat": 1.7}, {"branch": 3, "at": "q = (0, 1/5, 1/11)", "equivalent_wavevectors": 4, "frequency_cm-1": 53, "speed_km_per_s": 5.1, "lifetime_ps": 6.6, "percent_of_heat": 1.6}], "heat_capacity_weighted_anharmonic_linewidth_percent_of_frequency": 4.8, "cubic_forces_at_classical_thermal_displacements_percent_of_harmonic": 20, "four_phonon_percent_of_heat_carrying_phonons_scattering": 10, "tunnelling_percent_of_conductivity": 18}, "structure": {"cell": {"a": 7.01, "b": 10.995, "c": 5.07, "beta": 130.61}, "sites": [["Tb", "4e", 0, 0.1313, 0.25], ["Ta", "4e", 0, 0.6017, 0.25], ["O", "8f", 0.1564, 0.2905, 0.6602], ["O", "8f", 0.2421, 0.4686, 0.21]], "relaxed_in": "r²SCAN", "starting_structure": "a calculated one from the Materials Project"}, "ground_state": {"method": "r²SCAN", "program": "our DFT code", "energy_above_hull_meV_per_atom": 0, "magnetic_order_without_4f_moments": "none"}, "notes_on_the_results": {"notes": ["The direction of the lowest principal value lies along b.", "The conductivity would be 10% higher without four-phonon scattering, and 1% lower in the relaxation-time approximation.", "Our own correction for the longest sound waves, which phono3py's mesh samples poorly, gives 10% of the conductivity.", "The grains' walls are taken to scatter every phonon. The conductivity in grains includes 0.56 W/(m K) of tunnelling, which was calculated again with the walls' scattering added to the modes' widths. The values by axis within one grain include tunnelling.", "Tunnelling isn't calculated again for the mean values without four-phonon scattering and with one isotope of each element, but is held at 0.56 W/(m K).", "By the fitted force constants, the lowest optical mode at Γ is 108 cm⁻¹, moving the atoms mostly along b, with 57% of its kinetic energy on Ta, 32% on Tb and 10% on O; and the lowest mode of the waves that double the cell, at the zone-boundary point q = (1, 0, 0) ≡ (0, 1, 0), is 65 cm⁻¹, with 58% of its kinetic energy on Ta, 30% on Tb and 12% on O (11% on O2). A mode can be low because its atoms are heavy, so these shares needn't show which atom is held most loosely.", "At 600 K its phonons are strongly damped. Heat then also shifts their frequencies, which is left out, and can change the value by a third or more.", "A separate calculation of its harmonic spectrum, by frozen waves, found no imaginary mode at its own wavevectors."]}, "run_times": {"this_property": ["Drawing of randomly displaced supercells: 2 s on 4 vCPUs (AMD EPYC).", "Our DFT code, r²SCAN single point, 88 runs: from 10 s (36 atoms, 4 k-points) to 46 s (48 atoms, 2×2×2 k-mesh) on 4 vCPUs (Intel Xeon), summing to 41 min.", "Our DFT code, r²SCAN single point, 34 runs: from 6 s (60 atoms, 6 k-points) to 26 s (60 atoms, 12 k-points) on 16 vCPUs, summing to 6.8 min.", "Our DFT code, r²SCAN DFPT permittivity and Born charges with their ground state (12 atoms, 75 k-points, 144-point k-mesh for the field's response in a reduced basis, 672-point k-mesh for the sum of the electric susceptibility): 5.8 min on 4 vCPUs (Intel Xeon Platinum 8488C).", "phono3py and FourPhonon, phonon Boltzmann transport with three-phonon scattering and randomly sampled four-phonon processes, after a fit of force constants to given forces (12 atoms, 770 three-phonon q-points): 6.2 min on 16 vCPUs (AMD EPYC).", "Together these used 6.6 vCPU-hours."]}}